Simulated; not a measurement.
{"formula": "PbTe", "space_group": "Fm-3m", "property": "phonon spectrum", "method": {"name": "harmonic phonons by finite displacements in r²SCAN+rVV10", "program": "The DFT code for the forces and phonopy 4.13 for the interpolation, with our own scripts for the force constants and sums", "known_error": "In our tests of r²SCAN on insulators without moments, the highest optical frequency at Γ, without any longitudinal shift, was typically 1.3% from the measured one (91 crystals) and the entropy at 298 K 1.2% (62), with nine in ten within about 6 and 4%, but one soft polar mode was 30% too low."}, "notes": ["The force constants are from frozen waves at 11 distinct wavevectors, on a superlattice that is at least 22 Å across.", "The LO–TO splitting is from Born charges and ε∞ found by perturbation theory with r²SCAN.", "The optical frequencies at Γ are without the shift of the longitudinal modes.", "The sums over the modes are given whether or not the crystal survives to each temperature, and leave out anharmonicity and thermal expansion.", "An instability between the calculated wavevectors could be missed, as could a weak one to a uniform strain.", "The Debye temperature is that of a Debye spectrum with the same mean frequency, and can lie far from the usual one, which rests on the sound waves.", "The dispersion's lines are in the reciprocal axes of the conventional cell, and run from Γ up to the wave that doubles the primitive cell. A point with * is interpolated, which is least sure for the lowest branches, and can make a real mode imaginary. At ζ = 0 the longitudinal modes have their shift for that direction.", "The vibrations are calculated without spin–orbit coupling, which can shift them with such heavy atoms.", "The remaining notes are on the crystal's structure and ground state.", "The ground state's two gaps alone don't show whether spin–orbit coupling has inverted the bands.", "Without spin–orbit coupling, the gap in r²SCAN+rVV10 of a compound of Pb, Bi or Po can be far wider than the real one, as it is in PbTe and Bi₂Te₃.", "With spin–orbit coupling a gap in r²SCAN+rVV10 is usually too narrow, unless the bands are inverted, so it needn't be nearer the real one than the gap without."], "caution": "The crystal's structure or ground state is in some doubt; see the notes after the results.", "structure": {"cell": {"a": 6.491}, "sites": [["Pb", "4a", 0, 0, 0], ["Te", "4b", 0.5, 0.5, 0.5]], "relaxed_in": "r²SCAN+rVV10", "starting_structure": "a calculated one from the Materials Project"}, "values": {"has_imaginary_modes": false, "highest_frequency_cm-1": 124, "optical_frequencies_at_gamma_cm-1": [32, 32, 32], "highest_longitudinal_frequency_at_gamma_cm-1": 118, "frequencies_at_zone_boundary_cm-1": {"X": [25, 25, 34, 67, 67, 77], "L": [55, 55, 92, 98, 98, 109]}, "dispersion_cm-1": {"(ζ, 0, 0)": {"ζ = 0": [0, 0, 0, 32, 32, 118], "ζ = 1/4*": [14, 14, 45, 46, 46, 124], "ζ = 1/2": [23, 23, 60, 60, 71, 103], "ζ = 3/4*": [26, 26, 55, 65, 65, 88], "ζ = 1": [25, 25, 34, 67, 67, 77]}, "(ζ, ζ, 0)": {"ζ = 0": [0, 0, 0, 32, 32, 118], "ζ = 1/4": [20, 35, 52, 57, 85, 119], "ζ = 1/2": [33, 52, 70, 81, 96, 106], "ζ = 3/4": [36, 41, 57, 75, 85, 98], "ζ = 1": [25, 25, 34, 67, 67, 77]}, "(ζ, ζ, ζ)": {"ζ = 0": [0, 0, 0, 32, 32, 118], "ζ = 1/8*": [20, 20, 31, 59, 59, 118], "ζ = 1/4*": [37, 37, 59, 86, 86, 121], "ζ = 3/8*": [50, 50, 79, 96, 96, 119], "ζ = 1/2": [55, 55, 92, 98, 98, 109]}}, "density_of_states": {"bin_width_cm-1": 10, "percent_of_modes": [0, 1, 5, 13, 13, 8, 10, 13, 10, 14, 8, 4, 0]}, "mean_frequency_cm-1": 69, "mean_frequency_by_element_cm-1": {"Pb": 54, "Te": 84}, "debye_temperature_of_the_mean_frequency_K": 132, "widest_gap_cm-1": 0, "zero_point_energy_meV_per_atom": 12.8, "vibrational_free_energy_meV_per_atom": {"50 K": 10, "100 K": -1, "200 K": -40, "298 K": -91, "600 K": -293, "1000 K": -620}, "vibrational_entropy_J_per_K_mol_atoms": {"50 K": 14.1, "100 K": 28.5, "200 K": 45.0, "298 K": 54.8, "600 K": 72.1, "1000 K": 84.8}, "isochoric_heat_capacity_J_per_K_mol_atoms": {"50 K": 18.0, "100 K": 22.8, "200 K": 24.4, "298 K": 24.7, "600 K": 24.9, "1000 K": 24.9}, "isochoric_specific_heat_at_298_K_J_per_g_K": 0.147, "mean_on_site_force_constant_N_per_m": {"Pb": 41, "Te": 56}, "rms_displacement_along_one_axis_at_298_K_Å": {"Pb": 0.141, "Te": 0.113}, "rms_displacement_along_one_axis_at_0_K_Å": {"Pb": 0.042, "Te": 0.042}}, "measured": ["The measured heat capacity is 25.25 J/(K·mol of atoms), at 298 K (quoted by the CRC Handbook of Chemistry and Physics, 2000).", "The measured standard entropy is 55 J/(K·mol of atoms), at 298 K (quoted by the CRC Handbook of Chemistry and Physics, 2000).", "The measured highest zone-centre phonon that isn't an LO mode is 31.7 cm⁻¹, a transverse optical mode, at 300 K (quoted by Zhang et al., Physical Review B, 2009).", "A measured heat capacity is at constant pressure, and so tends to lie above one at constant volume. It also includes any share of the spins and of the conduction electrons.", "A measured entropy includes any share of the spins and of the conduction electrons, and what expansion adds, which a value at a fixed volume leaves out.", "A measured frequency includes anharmonicity, which a harmonic one leaves out, and a mode that the measurement doesn't see can lie higher.", "Measured: Debye temperature 125 K (cubic, single crystal).", "Measured: heat capacity 12.08 cal/(mol K) (298 K).", "Measured: heat capacity 50.5 J/(mol K) (298 K).", "Measured: heat capacity 50.2 J/(mol K), or 25.1 J/(K·mol of atoms) (rocksalt, 300 K).", "Measured: highest zone-centre phonon 25.81 cm⁻¹ (rocksalt, single crystal, 100 K, inelastic neutron scattering).", "Measured: highest zone-centre phonon 18 cm⁻¹ (rock salt, 5 K, optical spectroscopy).", "Measured: highest zone-centre phonon 31.69 cm⁻¹ (300 K, zone-centre TO phonon).", "Measured: standard entropy 26.26 cal/(mol K) (altaite, 298 K).", "Measured: standard entropy 110 J/(mol K) (298.15 K, evaluated compilation).", "Measured: standard entropy 110 J/(mol K) (altaite, 298.15 K).", "Measured: zone-centre LO phonon 114 cm⁻¹ (NaCl type, 300 K).", "Measured: zone-centre LO phonon 114 cm⁻¹ (unscreened LO frequency)."], "ground_state": {"method": "r²SCAN+rVV10", "program": "dft", "energy_above_hull_meV_per_atom": 0, "magnetic_order": "none"}, "notes_on_the_results": {"notes": ["The zone's boundary is listed only where a wave doubles the cell. The softest mode there has 87% of its kinetic energy on Pb and 13% on Te, and moves the atoms mostly across the wavevector. Pb moves furthest.", "The spectrum has no gap wider than 6 cm⁻¹.", "The remaining notes are on the crystal's structure and ground state.", "The crystal's relaxation moved far from the starting structure.", "The crystal's relaxation began in space group Pnma with 8 atoms in the primitive cell, and ended within 0.03 Å of the higher symmetry of space group Fm-3m."]}, "run_times": {"this_property": ["r²SCAN+rVV10 single point, 6 runs: from 4 s (2 atoms, 8×8×8 k-mesh) to 18 s (4 atoms, 256 k-points) on 4 vCPUs (AMD EPYC), summing to 64 s.", "r²SCAN+rVV10 single point, 11 runs: from 9 s (8 atoms, 128 k-points) to 26 s (16 atoms, 64 k-points) on 16 vCPUs (AMD EPYC), summing to 3.6 min.", "r²SCAN DFPT permittivity and Born charges with their ground state (2 atoms, 7×7×7 k-mesh, 11×11×11 k-mesh for the density and further k-points of its own for the field's response): 34 s on 4 vCPUs (AMD EPYC).", "phonopy, phonon spectrum and thermal properties from given force constants (2 atoms): 2 s on 4 vCPUs (AMD EPYC).", "phonopy, phonon density of states from given force constants (2 atoms): 3 s on 4 vCPUs (AMD EPYC).", "phonopy, phonon dispersion from given force constants (2 atoms): 2 s on 4 vCPUs (AMD EPYC).", "Together these used 64 vCPU-minutes."]}}